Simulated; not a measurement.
{"formula": "Y5Au4Al", "space_group": "P4/mmm", "property": "electric field gradients and quadrupole couplings", "method": {"name": "r²SCAN", "program": "dft", "known_error": "In our tests on 74 crystals, 83 quadrupole couplings of various elements lay typically 10% from the measured ones, and within 25% four times in five, though small ones can be far off."}, "notes": ["The gradients are for atoms at rest. Vzz is the tensor's principal value of largest size. A coupling is the size of eQVzz/h, for the isotope's tabulated quadrupole moment Q (Stone, IAEA, INDC(NDS)-0833, 2021). A site's number counts its element's sites in the structure's order. The gradients are calculated with harder PAW data than usual, which can change the gradients at elements other than Au by about a tenth.", "Spin–orbit coupling is left out, which can move the gradients at and beside Au. In our tests it moved some heavy elements' by next to nothing, and Bi's in Bi₂Se₃ by over half."], "caution": "Some of these results are doubtful; see the notes after them.", "structure": {"cell": {"a": 3.586, "c": 18.014}, "sites": [["Y", "1a", 0, 0, 0], ["Y", "2g", 0, 0, 0.1989], ["Y", "2g", 0, 0, 0.3973], ["Au", "2h", 0.5, 0.5, 0.0985], ["Au", "2h", 0.5, 0.5, 0.3012], ["Al", "1d", 0.5, 0.5, 0.5]], "relaxed_in": "r²SCAN", "starting_structure": "a calculated one from the Alexandria database"}, "values": {"sites": {"Y1": {"Vzz_1e21_V_per_m2": -0.35, "asymmetry": 0.0}, "Y2": {"Vzz_1e21_V_per_m2": -1.32, "asymmetry": 0.0}, "Y3": {"Vzz_1e21_V_per_m2": 0.78, "asymmetry": 0.0}, "Al": {"Vzz_1e21_V_per_m2": -0.69, "asymmetry": 0.0, "isotope": "27Al", "quadrupole_coupling_size_MHz": 2.46, "highest_NQR_line_MHz": 0.737}}}, "ground_state": {"method": "r²SCAN", "program": "dft", "energy_above_hull_meV_per_atom": 44, "magnetic_order": "none"}, "notes_on_the_results": {"notes": ["At Au1, a coarser mesh of k-points changes the gradient by 24%.", "By Löwdin's projections, Au1's d orbitals hold 9.60 electrons, and dxy + dx²−y² − (dxz + dyz)/2 − dz² is 0.00, with z along the axis of Vzz; Au2's d orbitals hold 9.59 electrons, and dxy + dx²−y² − (dxz + dyz)/2 − dz² is 0.00, with z along the axis of Vzz. These counts move charge from anions to cations, so they compare only between sites with like neighbours, and to about 0.03 electron. A positive imbalance makes Vzz more positive, but uneven p orbitals, which aren't counted, often outweigh it.", "At Y1, Y2, Y3 and Al, a coarser mesh of k-points may change the gradient by up to a quarter, or by 0.04 × 10²¹ V/m² where it is small."]}, "run_times": {"this_property": ["r²SCAN single point with electric field gradients (10 atoms, 1,734 k-points, 800 eV cutoff): 44 s on 16 vCPUs (AMD EPYC).", "r²SCAN single point with electric field gradients (10 atoms, 800 k-points, 800 eV cutoff): 2.1 min on 4 vCPUs (AMD EPYC).", "r²SCAN single point (10 atoms, 392 k-points): 33 s on 4 vCPUs (AMD EPYC).", "Together these used 22 vCPU-minutes."]}}